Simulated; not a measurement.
{"formula": "Pd8AgTe2", "space_group": "Cm", "property": "Bader charges", "method": {"name": "r²SCAN, with Bader's analysis of the density", "program": "our DFT code", "known_error": "In our tests on over 100 crystals, our DFT code's and VASP's mean charges of an element differed by 0.01 e in the median, and by about 0.3 e at most, in perchlorates, where our DFT code's match a calculation with all the electrons."}, "notes": ["Sites are numbered by element in the order of the structure's list, and are given only where an element's atoms differ by 0.05 e or more.", "A Bader charge is not an oxidation state: in a salt it's usually smaller, and in an alloy it also counts how the atoms share the space.", "Our own script averages the atoms' charges, and gives any maximum of the density on a bond between two like atoms of a non-metal or metalloid to those atoms.", "Electrons between the atoms, as in an electride, count as an atom's unless the density has a maximum there.", "The values leave out spin–orbit coupling."], "structure": {"cell": {"a": 7.408, "b": 13.129, "c": 4.694, "beta": 124.89}, "sites": [["Pd", "2a", 0, 0, 0], ["Pd", "2a", 0.2479, 0, 0.7435], ["Pd", "4b", 0.0932, 0.3744, 0.9742], ["Pd", "4b", 0.2931, 0.1691, 0.1683], ["Pd", "4b", 0.3114, 0.3046, 0.6789], ["Ag", "2a", 0.5652, 0, 0.4604], ["Te", "4b", 0.0223, 0.1571, 0.383]], "relaxed_in": "r²SCAN", "starting_structure": "a calculated one from the Alexandria database"}, "values": {"mean_charges_e": {"Pd": -0.12, "Ag": 0.1, "Te": 0.42}, "charges_of_unlike_sites_e": {"Pd1": -0.11, "Pd2": -0.17, "Pd3": -0.11, "Pd4": -0.1, "Pd5": -0.13}, "mean_basin_volumes_Å3": {"Pd": 16.7, "Ag": 17.0, "Te": 18.5}}, "ground_state": {"method": "r²SCAN", "program": "our DFT code", "energy_above_hull_meV_per_atom": 40, "magnetic_order": "none"}, "notes_on_the_results": {"notes": ["The remaining notes are on the crystal's structure and ground state.", "Another structure of this formula, one from Alexandria in space group C2/m, lies 26 meV per atom below the crystal."]}, "run_times": {"this_property": ["Our DFT code, r²SCAN single point with Bader charges (11 atoms, 480 k-points): 42 s on 16 vCPUs (Intel Xeon)."]}}